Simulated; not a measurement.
{"formula": "Ba2GaSbS5", "space_group": "Pnma", "property": "spin–orbit splittings at the band edges", "method": {"name": "r²SCAN with spin–orbit coupling", "program": "dft", "known_error": "In our tests on 11 semiconductors with no atom heavier than tellurium, r²SCAN's split-off energies were typically 5% under the measured ones (in Carrier and Wei, arXiv:cond-mat/0403409), while its gaps are usually too narrow, and its spin splittings have had only one test against measurement (Sakano et al., arXiv:1205.3005)."}, "notes": ["The bands, and so the gap, were made self-consistent with spin–orbit coupling, with no atom moved.", "The crystal has an inversion, which with time reversal keeps every level twofold, so no band's spins are split.", "Coordinates of k are in the reciprocal axes of the conventional cell.", "The remaining notes are on the crystal's structure and ground state.", "The gap in r²SCAN+rVV10 is typically 20 to 30% too narrow, by our tests."], "values": {"r²SCAN_gap_without_the_coupling_eV": 2.57, "r²SCAN_gap_with_the_coupling_eV": 2.51, "valence_top_at": "near k = (0.37, 0.46, 0)", "conduction_bottom_at": "near k = (0.5, 0.44, 0)", "valence_spin_splitting_meV": 0, "valence_spin_splitting_coefficient_α_eV_Å": 0, "conduction_spin_splitting_meV": 0, "conduction_spin_splitting_coefficient_α_eV_Å": 0}, "structure": {"cell": {"a": 12.157, "b": 8.868, "c": 8.952}, "sites": [["Ba", "8d", 0.177, 0.0069, 0.1202], ["Ga", "4c", 0.4055, 0.25, 0.3286], ["Sb", "4c", 0.4772, 0.25, 0.9734], ["S", "4c", 0.008, 0.25, 0.967], ["S", "4c", 0.2254, 0.25, 0.3826], ["S", "4c", 0.2888, 0.25, 0.8808], ["S", "8d", 0.0543, 0.5509, 0.6727]], "relaxed_in": "r²SCAN+rVV10", "starting_structure": "a calculated one from the Materials Project"}, "ground_state": {"method": "r²SCAN+rVV10", "program": "dft", "energy_above_hull_meV_per_atom": 0, "magnetic_order": "none"}, "notes_on_the_results": {"notes": ["Without the coupling, neither edge is a threefold level that lies clear of the other bands, so no split-off energy is given."]}, "run_times": {"this_property": ["r²SCAN single point (36 atoms, 18 k-points): 36 s on 4 vCPUs (AMD EPYC).", "r²SCAN single point (36 atoms, 36 k-points): 17 s on 16 vCPUs (AMD EPYC).", "r²SCAN single point with band energies, 6 runs (36 atoms, 18 k-points): from 12 s (bands at 10 k-points) to 42 s (bands at 49 k-points) on 16 vCPUs (AMD EPYC), summing to 2.6 min.", "r²SCAN+SOC single point with band energies (36 atoms, 18 k-points, with a search for the band edges over many further k-points): 79 s on 16 vCPUs (AMD EPYC).", "Together these used 69 vCPU-minutes."]}}